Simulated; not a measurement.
{"formula": "PtAu", "space_group": "R-3m", "property": "optical response and colour of a metal", "method": {"name": "r²SCAN", "program": "dft", "known_error": "In our tests on 21 metals, its reflectance near 633 nm missed the measured one by 4 percentage points in the median, but by 19 to 28 in copper, TiN and AuAl₂, and in an earlier test by 38 in VN."}, "notes": ["The spectrum is that of independent particles, without local fields or spin–orbit coupling. The free electrons' damping isn't calculated, but taken as 0.1 eV. The transitions between bands are smeared by 0.1 eV, and their lifetimes, which would smooth peaks and dips, are left out.", "A reflectance is a flat surface's at normal incidence, and the colour is that of its mirror reflection in daylight. They and ε are means over polarisations. The film is free-standing and has that mean ε, and the sunlight is AM1.5G. The sphere is far smaller than the wavelength, and a value for a range is a mean over photon energy.", "r²SCAN puts the filled d bands of Au too high, so any transitions from them begin too low, in a true metal by some tenths of an eV.", "The lowest plasmon is taken as the first energy at which ε₁ rises through zero with an ε₂ under 2, or under 5 if that zero is sharp."], "values": {"unscreened_plasma_energy_of_free_electrons_eV": 6.39, "least_unscreened_plasma_energy_over_polarisations_eV": 5.64, "polarisation_of_plasmon_and_onset": "across c", "lowest_plasmon_eV": null, "interband_onset_eV": null, "reflectance_percent": {"450 nm": 61, "550 nm": 66, "633 nm": 71, "650 nm": 72}, "permittivity_at_633_nm": {"ε1": -15, "ε2": 17}, "interband_ε2": {"0.5 eV": 93, "0.75 eV": 73, "1 eV": 50, "1.25 eV": 29, "1.5 eV": 25, "2 eV": 16, "3 eV": 9.7, "5 eV": 5.5}, "plasmonic_quality_−ε1/ε2_at_633_nm": 0.87, "colour_CIELAB": {"L*": 85, "a*": 1, "b*": 5, "C*": 5}, "sunlight_absorbed_by_an_opaque_piece_percent": 27, "daylight_through_a_10_nm_film_percent": 25, "width_of_hyperbolic_range_eV": 0.0, "absorption_of_a_small_sphere_in_water_um2_per_um3": {"400 to 700 nm": 18, "700 to 1350 nm": 3.0}, "mean_interband_ε2_from_800_to_2500_nm": 52}, "structure": {"cell": {"a": 2.828, "c": 28.274}, "sites": [["Pt", "6c", 0, 0, 0.1264], ["Au", "6c", 0, 0, 0.3764]], "relaxed_in": "r²SCAN", "starting_structure": "a calculated one from the Alexandria database"}, "ground_state": {"method": "r²SCAN", "program": "dft", "energy_above_hull_meV_per_atom": 30, "magnetic_order": "none"}, "notes_on_the_results": {"notes": ["The free electrons' plasma energy is 6.39 eV (6.7 across c and 5.6 along c). The plasmon is given for light polarised across c, where the crystal conducts best. That polarisation's ε₁ first rises through zero at 5.59 eV, but with an ε₂ of 4.5 that is too damped to count as a plasmon. With such a loss a zero counts only if its width is under a fifth of its energy, and this one's width is 3.79 eV. That polarisation has no plasmon up to 24 eV.", "For light polarised across c, the ε₂ of the transitions between bands is already over 1 at 0.3 eV, the lowest energy that is looked at, so no onset is given.", "The absorption of a small sphere of it in water has no strong, clear peak between 0.5 and 5 eV, but rises to 76 μm² per μm³ by 5 eV. The sphere's plasmon needs ε₁ near −3.5 and a small ε₂.", "From 5.24 eV to 5.46 eV, ε₁ is negative for one polarisation and positive for another. But to count as hyperbolic it has to be larger in size than ε₂ in both, and no such range is 0.05 eV wide. Within that stretch it comes nearest at 5.36 eV, where ε is −0.44 + 4.9i across c and 0.11 + 5.1i along c.", "The remaining notes are on the crystal's structure and ground state.", "Another structure of this formula, one from the Materials Project in space group R-3m too but with its atoms arranged differently, lies 6 meV per atom below the crystal."]}, "run_times": {"this_property": ["r²SCAN single point with independent-particle optics (4 atoms, 1,024 k-points, 71 bands, k·p interpolation between the k-points): 84 s on 4 vCPUs (Intel Xeon)."]}}